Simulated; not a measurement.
{"formula": "ScPd7", "space_group": "Fm-3m", "property": "relaxed structure and formation energy", "method": {"name": "r²SCAN", "program": "dft", "known_error": "On alloys and other crystals with few anions or none in our tests, it missed measured formation enthalpies by 0.05 eV per atom and volumes by 1.5% on average. Its competing phases and elements may have used any of our builds. Put on one zero, their energies agreed within 0.13 meV per atom in nine of ten, but about one magnetic run in fifty ended in another state."}, "notes": ["A learned potential took the relaxation's first steps, and DFT finished it. No distortion of lower symmetry was looked for, except any that an order of spins or orbitals brings, so the crystal may be unstable against one.", "The hull is built from a list of measured and predicted phases of these elements, in the same method. Most of those were relaxed by a learned potential and then loosely by DFT, which in a few left the potential's cell as it was.", "In our tests the cohesive energies of 22 transition metals missed by 0.4 eV per atom on average, and a compound carries its elements' errors in proportion.", "The states at the Fermi level are averaged over about 0.1 eV.", "A label such as Pd1 counts that element's sites, in the structure's order.", "The formation energy is relative to hcp Sc (ferromagnetic in r²SCAN, unlike the real metal; the moments lower that metal by about 40 meV per Sc atom) and fcc Pd (ferromagnetic in r²SCAN, unlike the real metal; the moments lower that metal by about 10 meV per Pd atom).", "Our list of phases has no other structure of this formula, so none was compared."], "structure": {"cell": {"a": 7.875}, "sites": [["Sc", "4a", 0, 0, 0], ["Pd", "4b", 0.5, 0.5, 0.5], ["Pd", "24d", 0, 0.25, 0.25]], "relaxed_in": "r²SCAN", "before_relaxation": {"source": "a calculated one from the Open Quantum Materials Database", "space_group": "Fm-3m", "cell": {"a": 7.912}, "sites": [["Sc", "4a", 0, 0, 0], ["Pd", "4b", 0.5, 0.5, 0.5], ["Pd", "24d", 0, 0.25, 0.25]]}}, "values": {"formation_energy_eV_per_atom": -0.452, "energy_above_hull_meV_per_atom": 12, "cohesive_energy_eV_per_atom": 4.54, "band_gap_eV": 0.0, "states_at_fermi_level_per_eV_per_atom": 0.89, "unenhanced_sommerfeld_coefficient_mJ_per_K2_per_mol_of_atoms": 2.11, "density_g_per_cm3": 10.74, "volume_Å3_per_atom": 15.26, "magnetic_order": "none", "dimensions_of_bonding": 3, "is_polar": false, "nearest_neighbours_Å": {"Pd–Pd": 2.78, "Sc–Pd": 2.78}, "neighbours": {"Sc": "12 Pd at 2.78 Å [cuboctahedron]", "Pd1": "12 Pd at 2.78 Å [cuboctahedron]", "Pd2": "2 Sc at 2.78 Å and 10 Pd at 2.78 Å [cuboctahedron]"}, "lowest_mixture_of_other_formulas": [{"formula": "ScPd8", "space_group": "I4/mmm", "share_of_atoms": 0.75, "formation_energy_eV_per_atom": -0.417, "structure_is_from": "Alexandria"}, {"formula": "ScPd5", "space_group": "Cmmm", "share_of_atoms": 0.25, "formation_energy_eV_per_atom": -0.607, "structure_is_from": "OQMD"}], "energy_above_that_mixture_meV_per_atom": 12}, "notes_on_the_results": {"notes": ["The relaxed crystal is itself among the listed phases, one from OQMD.", "No lower state came from starting with parallel or opposed spins. The first, coarse run had moments, which died in the relaxation."]}, "run_times": {"relaxation_and_ground_state": ["The learned potential PET-MAD, first guess at the structure, which DFT may not use (8 atoms): 13 s on 4 vCPUs (Intel Xeon).", "r²SCAN single point, 16 runs (8 atoms): from 5 s (7×7×7 k-mesh, light settings) to 13 s (7×7×7 k-mesh, spin-polarised, light settings) on 4 vCPUs (AMD EPYC), summing to 2.5 min.", "r²SCAN single point, 2 runs (16 atoms, 216 k-points, spin-polarised, light settings): 20 to 31 s each on 16 vCPUs (AMD EPYC).", "r²SCAN relaxation, 2 runs (8 atoms, 7×7×7 k-mesh, spin-polarised, 4 steps): 19 to 20 s each on 4 vCPUs (AMD EPYC).", "r²SCAN single point with band energies (8 atoms, 7×7×7 k-mesh, bands at 72 k-points): 11 s on 4 vCPUs (AMD EPYC).", "Together these used 28 vCPU-minutes."]}}